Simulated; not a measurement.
{"formula": "BaPtV2O8", "space_group": "P-3", "property": "lattice thermal conductivity", "of": {"temperature_K": 300}, "method": {"name": "the phonons' Boltzmann equation with three-phonon, four-phonon and isotope scattering, and wave-like tunnelling between branches, on forces from r²SCAN", "program": "The DFT code, phono3py 4.13 and FourPhonon 1.3, with our own scripts for the force constants", "known_error": "In our test of r²SCAN near 300 K on 44 crystals that are bonded in three dimensions, it lay typically 13% above single crystals' measured values and 50% above polycrystals', and one in ten was off by a factor of 2."}, "notes": ["The crystal is taken as perfectly ordered, and any mixing of its elements on one kind of site, as in a solid solution, would usually lower the conductivity, and greatly if their masses differ widely.", "The conductivity is a mean over directions, for the perfect lattice as it is at 0 K, whether or not that survives to this temperature.", "The force constants were fitted to the forces in 118 randomly displaced supercells, with Born charges found by perturbation theory with r²SCAN.", "The strongest bonds set the cubic forces' share, which says little of a loosely held atom.", "The carriers' medians are weighted by the heat that each mode carries, and that of the free path needn't be the product of the other two. These medians follow whichever modes still carry the heat, so more scattering can raise them.", "Branches are counted from the lowest at each wavevector.", "The phonons' mesh has 847 wavevectors, and a listed mode's share of the heat is that of all its equivalent wavevectors together. The modes nearest Γ also stand for the longer waves that the mesh misses, so their shares, and those of the lowest frequencies, depend on the mesh.", "Tunnelling between branches is in the conductivity, and is left out of the shares of the heat and of the medians.", "An element's sites are numbered in the order in which the structure lists them.", "Wavevectors q are in the reciprocal axes of the conventional cell.", "The values leave out spin–orbit coupling.", "The remaining notes are on the crystal's structure and ground state.", "In our tests on thirteen oxides of pentavalent V, the gap in r²SCAN was from 13% narrower than the measured one to 30% wider, and more often wider.", "With spin–orbit coupling a gap in r²SCAN is usually too narrow, so it needn't be nearer the real one than the gap without."], "values": {"conductivity_W_per_m_K": 2.3, "conductivity_by_axis_W_per_m_K": {"a": 2.5, "b": 2.5, "c": 2.0}, "isotopically_pure_conductivity_W_per_m_K": 2.4, "conductivity_in_100_nm_grains_W_per_m_K": 1.9, "conductivity_by_axis_within_one_100_nm_grain_W_per_m_K": {"a": 2.0, "b": 2.0, "c": 1.6}, "frequency_below_which_heat_is_carried_in_100_nm_grains_cm-1": {"50%": 61, "90%": 345}, "percent_of_heat_by_the_lowest_three_branches_in_100_nm_grains": 56, "lattice_thermal_diffusivity_mm2_per_s": 1.1, "isochoric_heat_capacity_MJ_per_m3_K": 2.1, "heat_carriers": {"median_free_path_nm": 14, "median_speed_km_per_s": 2.1, "median_lifetime_ps": 6.3, "percent_of_heat_capacity_that_carries_half_the_heat": 1.3}, "frequency_below_which_heat_is_carried_cm-1": {"50%": 49, "90%": 312}, "percent_of_heat_by_frequency_cm-1": {"0 to 50": 52, "50 to 100": 21, "100 to 150": 6, "150 to 200": 3, "200 to 250": 5, "250 to 300": 3, "300 to 350": 3, "350 to 400": 2, "400 to 450": 1, "450 to 500": 1, "over 500": 4}, "percent_of_heat_by_branch": {"1": 23, "2": 18, "3": 23, "4": 4, "5": 4, "6": 2, "7 to 36": 26}, "modes_that_carry_the_most_heat": [{"branch": 3, "at": "q = (1/11, 0, 0)", "equivalent_wavevectors": 6, "frequency_cm-1": 25, "speed_km_per_s": 3.9, "lifetime_ps": 33, "percent_of_heat": 7.3}, {"branch": 1, "at": "q = (1/11, 0, 0)", "equivalent_wavevectors": 6, "frequency_cm-1": 16, "speed_km_per_s": 2.5, "lifetime_ps": 63, "percent_of_heat": 5.5}, {"branch": 2, "at": "q = (1/11, 0, 0)", "equivalent_wavevectors": 6, "frequency_cm-1": 19, "speed_km_per_s": 2.9, "lifetime_ps": 19, "percent_of_heat": 2.4}, {"branch": 2, "at": "q = (0, 1/11, 1/7)", "equivalent_wavevectors": 6, "frequency_cm-1": 26, "speed_km_per_s": 2.7, "lifetime_ps": 26, "percent_of_heat": 2.4}, {"branch": 1, "at": "q = (0, 1/11, 1/7)", "equivalent_wavevectors": 6, "frequency_cm-1": 19, "speed_km_per_s": 2.1, "lifetime_ps": 36, "percent_of_heat": 2.1}, {"branch": 3, "at": "q = (1/11, 0, 1/7)", "equivalent_wavevectors": 6, "frequency_cm-1": 40, "speed_km_per_s": 3.9, "lifetime_ps": 10, "percent_of_heat": 2.1}, {"branch": 3, "at": "q = (0, 0, 1/7)", "equivalent_wavevectors": 2, "frequency_cm-1": 26, "speed_km_per_s": 3.9, "lifetime_ps": 23, "percent_of_heat": 1.8}, {"branch": 1, "at": "q = (1/11, 0, 1/7)", "equivalent_wavevectors": 6, "frequency_cm-1": 19, "speed_km_per_s": 2.1, "lifetime_ps": 31, "percent_of_heat": 1.8}], "heat_capacity_weighted_anharmonic_linewidth_percent_of_frequency": 2.7, "cubic_forces_at_classical_thermal_displacements_percent_of_harmonic": 15, "four_phonon_percent_of_heat_carrying_phonons_scattering": 14, "tunnelling_percent_of_conductivity": 11}, "structure": {"cell": {"a": 5.182, "c": 7.446}, "sites": [["Ba", "1a", 0, 0, 0], ["Pt", "1b", 0, 0, 0.5], ["V", "2d", "1/3", "2/3", 0.2747], ["O", "2d", "1/3", "2/3", 0.0525], ["O", "6g", 0.0439, 0.3184, 0.3352]], "relaxed_in": "r²SCAN", "starting_structure": "a calculated one from the Alexandria database"}, "ground_state": {"method": "r²SCAN", "program": "dft", "energy_above_hull_meV_per_atom": 12, "magnetic_order": "none"}, "notes_on_the_results": {"notes": ["The conductivity would be 16% higher without four-phonon scattering, and unchanged in the relaxation-time approximation.", "Our own correction for the longest sound waves, which phono3py's mesh samples poorly, gives 11% of the conductivity.", "The grains' walls are taken to scatter every phonon. The conductivity in grains includes 0.27 W/(m K) of tunnelling, which was calculated again with the walls' scattering added to the modes' widths. The values by axis within one grain include tunnelling.", "Tunnelling isn't calculated again for the mean values without four-phonon scattering and with one isotope of each element, but is held at 0.27 W/(m K).", "By the fitted force constants, the lowest optical mode at Γ is 74 cm⁻¹, moving the atoms mostly perpendicular to c, with 75% of its kinetic energy on Ba and 14% on Pt; and the lowest mode of the waves that double the cell, at A, is 52 cm⁻¹, moving the atoms mostly perpendicular to c, with 76% of its kinetic energy on Ba and 18% on O (15% on O2). A mode can be low because its atoms are heavy, so these shares needn't show which atom is held most loosely.", "A separate calculation of its harmonic spectrum, by frozen waves, found no imaginary mode at its own wavevectors."]}, "run_times": {"this_property": ["Drawing of randomly displaced supercells: 3 s on 4 vCPUs (AMD EPYC).", "r²SCAN single point, 94 runs: from 8 s (36 atoms, 2×2×2 k-mesh) to 32 s (48 atoms, 2×2×2 k-mesh) on 4 vCPUs (AMD EPYC), summing to 29 min.", "r²SCAN single point, 28 runs (60 atoms): from 7 s to 13 s (both of those: 6 k-points) on 16 vCPUs (AMD EPYC), summing to 4.4 min.", "r²SCAN DFPT permittivity and Born charges with their ground state (12 atoms, 81 k-points, further k-points of its own for the field's response): 13 s on 16 vCPUs (AMD EPYC).", "phono3py and FourPhonon, phonon Boltzmann transport with three-phonon scattering and randomly sampled four-phonon processes, after a fit of force constants to given forces (12 atoms, 847 three-phonon q-points): 5.0 min on 16 vCPUs (AMD EPYC).", "Together these used 4.5 vCPU-hours."]}}